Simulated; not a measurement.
{"formula": "RbKAs3", "space_group": "Fmmm", "property": "electric field gradients and quadrupole couplings", "method": {"name": "r²SCAN+rVV10", "program": "dft", "known_error": "In our tests on 74 crystals, 83 quadrupole couplings of various elements lay typically 10% from the measured ones, and within 25% four times in five, though small ones can be far off."}, "notes": ["The gradients are for atoms at rest. Vzz is the tensor's principal value of largest size. A coupling is the size of eQVzz/h, for the isotope's tabulated quadrupole moment Q (Stone, IAEA, INDC(NDS)-0833, 2021). A site's number counts its element's sites in the structure's order."], "caution": "The crystal's structure or ground state is in some doubt; see the notes after the results.", "structure": {"cell": {"a": 8.598, "b": 9.904, "c": 15.376}, "sites": [["Rb", "8f", 0.25, 0.25, 0.25], ["K", "8h", 0, 0.247, 0], ["As", "8i", 0, 0, 0.3457], ["As", "16n", 0.2421, 0, 0.4224]], "relaxed_in": "r²SCAN+rVV10", "starting_structure": "a calculated one, made by putting other elements into a structure from the Materials Project or the Crystallography Open Database and relaxing it with the learned potential PET-OMat"}, "values": {"sites": {"Rb": {"Vzz_1e21_V_per_m2": 2.78, "asymmetry": 0.44, "isotope": "87Rb", "quadrupole_coupling_size_MHz": 8.98, "highest_NQR_line_MHz": 4.63}, "K": {"Vzz_1e21_V_per_m2": 1.08, "asymmetry": 0.05, "isotope": "39K", "quadrupole_coupling_size_MHz": 1.57, "highest_NQR_line_MHz": 0.787}, "As1": {"Vzz_1e21_V_per_m2": -19.9, "asymmetry": 0.59, "Vzz_axis": "along b", "isotope": "75As", "quadrupole_coupling_size_MHz": 150, "highest_NQR_line_MHz": 79.0}, "As2": {"Vzz_1e21_V_per_m2": -20.1, "asymmetry": 0.54, "Vzz_axis": "along b", "isotope": "75As", "quadrupole_coupling_size_MHz": 151, "highest_NQR_line_MHz": 79.2}}}, "ground_state": {"method": "r²SCAN+rVV10", "program": "dft", "energy_above_hull_meV_per_atom": 1, "magnetic_order": "none"}, "notes_on_the_results": {"notes": ["By Löwdin's projections, As1's p orbital along the axis of Vzz holds 1.57 electrons, and the two across it 1.09 each on average; As2's p orbital along the axis of Vzz holds 1.55 electrons, and the two across it 1.08 each on average. These counts move charge from anions to cations, so they compare only between sites with like neighbours, and to about 0.03 electron. In our tests such counts followed large changes of a gradient, but not always those of about 10%.", "The remaining notes are on the crystal's structure and ground state.", "At its size, the gap in r²SCAN+rVV10 is typically 20 to 40% too narrow, by our tests, and can be under half the real one."]}, "run_times": {"this_property": ["r²SCAN+rVV10 single point with electric field gradients (10 atoms, 128 k-points): 35 s on 4 vCPUs (Intel Xeon).", "r²SCAN+rVV10 single point (10 atoms, 128 k-points): 47 s on 4 vCPUs (Intel Xeon).", "Together these used 5.5 vCPU-minutes."]}}